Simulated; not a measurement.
{"formula": "ScPt2", "space_group": "Pnma", "property": "plasma frequency and Fermi velocity", "method": {"name": "r²SCAN", "program": "The DFT code and BoltzTraP2 26.3.1", "known_error": "In our tests on 28 metals, its plasma frequencies missed the measured ones by 13% in the median and were mostly too high, most of all in the magnets Fe and FeSn, at 1.7 and 2.6 times the measured."}, "notes": ["BoltzTraP2 interpolated the bands from 468 irreducible k-points. The sums over the Fermi surface are at 300 K, without spin–orbit coupling. The plasma frequency is Drude's, unscreened. All electrons are taken to have one mean free path λ, which isn't calculated. Correlations that make electrons heavier are left out."], "values": {"plasma_frequency_eV": 3.57, "rms_fermi_velocity_1e5_m_per_s": 4.84, "resistivity_times_mean_free_path_1e-16_ohm_m2": 19.5, "lowest_plasma_frequency_eV": 3.35, "highest_plasma_frequency_eV": 3.7, "resistivity_times_mean_free_path_along_best_axis_1e-16_ohm_m2": 18.3, "resistivity_times_mean_free_path_along_worst_axis_1e-16_ohm_m2": 21.9}, "structure": {"cell": {"a": 5.598, "b": 4.077, "c": 8.624}, "sites": [["Sc", "4c", 0.1532, 0.25, 0.104], ["Pt", "4c", 0.1058, 0.25, 0.7633], ["Pt", "4c", 0.1395, 0.25, 0.425]], "relaxed_in": "r²SCAN", "starting_structure": "a calculated one from the Alexandria database"}, "ground_state": {"method": "r²SCAN", "program": "dft", "energy_above_hull_meV_per_atom": 35, "magnetic_order": "none"}, "notes_on_the_results": {"notes": ["The plasma frequency is 3.70 eV along b, 3.65 along a and 3.35 along c, with a root mean square of 3.57. On their own k-mesh, these sums have 0.34 states per eV and atom at the Fermi level.", "The resistivity times λ is 18.3 × 10⁻¹⁶ Ω m² along b, 18.6 along a and 21.9 along c, with a harmonic mean of 19.5.", "The remaining notes are on the crystal's structure and ground state.", "The crystal lies 35 meV per atom above another structure of this formula, one from Alexandria in space group I4_1/amd."]}, "run_times": {"this_property": ["r²SCAN single point with band energies, 5 runs (12 atoms, 210 k-points): from 8 s (bands at 84 k-points) to 32 s (bands at 320 k-points) on 16 vCPUs, summing to 1.8 min.", "BoltzTraP2, band interpolation and Boltzmann transport, 3 runs (12 atoms, 5 bands): from 4 s (84 irreducible k-points) to 5 s (195 irreducible k-points) on 4 vCPUs (AMD EPYC), summing to 13 s.", "Together these used 29 vCPU-minutes."]}}